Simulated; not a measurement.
{"formula": "Rb2OsBr4Cl2", "space_group": "C2/m", "property": "magnetic ground state among collinear orders", "method": {"name": "r²SCAN+rVV10", "program": "dft", "known_error": "On insulators without a U in our tests, it told rightly whether a magnet has a net moment or is an antiferromagnet in 124 of 135, missed measured ordered moments by 0.4 μB on average, and gave an order to 9 of 22 that really have none. Its competing phases and elements may have used any of our builds. Put on one zero, their energies agreed within 0.13 meV per atom in nine of ten, but about one magnetic run in fifty ended in another state."}, "notes": ["The moments are spins alone, and a site's is that within a sphere whose radius is about 0.4 of its atom's shortest bond. That holds only a third to three quarters of a 4d or 5d ion's spin.", "The values with spin–orbit coupling rest on a further run, with no atom moved and the spins started along c. All the others leave it out.", "Without a U, the gap in r²SCAN+rVV10 of a compound with moments on an open d shell can be several times too narrow.", "The magnetic orders were compared without spin–orbit coupling, which is strong on Os, and can change which is lowest."], "caution": "Some of these results are doubtful; see the notes after them.", "values": {"magnetic_order": "antiferromagnetic", "kind_of_order_is_decided_in_this_method": true, "net_moment_μB_per_formula_unit": 0.0, "site_moments_μB": {"Os": [1.16, -1.16], "Cl": [0.1, -0.1]}, "with_spin_orbit": {"sizes_of_spin_moments_μB": {"Os": 1.07}}, "without_it_on_the_same_k_points": {"sizes_of_spin_moments_μB": {"Os": 1.16}}, "list_of_orders": [{"order": "the ground state's order (spins opposed in all of the Os–Os pairs at 6.12 Å and all at 7.13 Å)", "energy_meV_per_magnetic_atom": -17.5}, {"order": "spins opposed in all of the Os–Os pairs at 6.12 Å and half at 7.13 Å", "energy_meV_per_magnetic_atom": -13.1}, {"order": "spins opposed in none of the Os–Os pairs at 6.12 Å and all at 7.13 Å", "energy_meV_per_magnetic_atom": -10.6}, {"order": "spins opposed in all of the Os–Os pairs at 6.12 Å and none at 7.13 Å", "energy_meV_per_magnetic_atom": -8.0}, {"order": "parallel spins", "energy_meV_per_magnetic_atom": 0}]}, "structure": {"cell": {"a": 12.26, "b": 7.265, "c": 6.121, "beta": 101.01}, "sites": [["Rb", "4i", 0.3522, 0, 0.2248], ["Os", "2a", 0, 0, 0], ["Br", "8j", 0.1049, 0.245, 0.2455], ["Cl", "4i", 0.1356, 0, 0.7874]], "relaxed_in": "r²SCAN+rVV10", "starting_structure": "a calculated one from the Alexandria database"}, "ground_state": {"method": "r²SCAN+rVV10", "program": "dft", "energy_above_hull_meV_per_atom": 31}, "notes_on_the_results": {"notes": ["By their coarse meshes of k-points, the list's energies can be several meV off.", "Spins are opposed in all of the Os–Os pairs at 6.12 Å and in all at 7.13 Å. With its spins parallel, the net moment is 2.00 μB per formula unit, which counts the spin outside the spheres too.", "This is the lowest state found from 11 collinear starts. The list's distances and energies, per Os, are from rougher runs with fewer k-points, on the structure relaxed from parallel spins. With the full k-points, and relaxed only where that promised a gain, this state lies 17.4 meV per Os below parallel spins. Relaxing this order promised next to no gain, so its structure is the one to which the parallel start relaxed. The list leaves out further states, from −5.7 up.", "By the formula's charges, its Os has four 5d electrons, and in an octahedron spin–orbit coupling usually leaves such an ion with no moment (J = 0). So the real crystal may well have no moments on Os, and no order of them. In our tests K₂OsBr₆ and Ba₂YIrO₆ kept their moments even with the coupling, though both are really non-magnetic (Warzanowski et al., doi:10.1103/PhysRevB.108.125120, 2023; and Hammerath et al., arXiv:1707.06027, 2017)."]}}